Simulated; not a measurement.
{"formula": "MgSiP2", "space_group": "I-42d", "property": "an insulator's gap by GW with its levels iterated, and r²SCAN's screening held", "method": {"name": "evGW₀, starting from the crystal as relaxed in r²SCAN", "program": "VASP 6.6.1; our DFT code", "as_run": ["evGW₀, by VASP on top of our DFT code's G₀W₀, on the structure that r²SCAN relaxed in our DFT code, without spin–orbit coupling or phonons. The levels in G are iterated, while the orbitals and the screening stay r²SCAN's."], "by_quantity": ["band gap, least direct gap: evGW₀"], "in_general": "The quasiparticle levels are put back into the Green's function until they reproduce themselves, while the orbitals and the screening stay r²SCAN's. That suits s and p semiconductors, and fails where r²SCAN's bands are poor. Spin–orbit coupling and phonons are left out. On nine simple solids it missed measured gaps, with phonons' effect removed, by 0.1 eV on average and 0.4 at worst. Our DFT code calculates the first step and VASP the further cycles. Our own scripts extrapolate the first step in plane waves and k-points, add the cycles' change, and interpolate onto denser bands."}, "notes": ["evGW₀, by VASP on top of our DFT code's G₀W₀, on the structure that r²SCAN relaxed in our DFT code, without spin–orbit coupling or phonons. The levels in G are iterated, while the orbitals and the screening stay r²SCAN's."], "values": {"band_gap_by_evGW₀_in_eV": 2.43, "least_direct_gap_by_evGW₀_in_eV": 2.43}, "structure": {"cell": {"a": 5.721, "c": 10.195}, "sites": [["Mg", "4a", 0, 0, 0], ["Si", "4b", 0, 0, 0.5], ["P", "8d", 0.2927, 0.25, 0.125]], "relaxed_in": "r²SCAN", "starting_structure": "a calculated one from the Open Quantum Materials Database"}, "notes_on_the_results": {"notes": ["Band gap by evGW₀: 2.43 eV, direct, at Γ.", "Between the two edge states r²SCAN gives a gap of 1.62 eV, one step of GW from it gives 2.34 and evGW₀ gives 2.43.", "One step keeps only the share Z of the correction, 0.76 at the top and 0.80 at the bottom, and iterating the levels restores part of the rest.", "Convergence: the first step is our DFT code's, extrapolated in its k-mesh and basis, with a remainder that is fitted to higher cutoffs in small cells. What the cycles add to it is VASP's, on 16 k-points with the screening cut off at 100 eV. The numerical error is about ±0.10 eV, its largest part from the first step's extrapolations."], "on_the_method": {"caveats": ["The numerical error is about ±0.10 eV, its largest part from the first step's extrapolations."], "uncertainty_of_the_calculation": {"band gap": "0.1 eV"}}}, "run_times": {"this_calculation": ["Our DFT code, G₀W₀@r²SCAN quasiparticle energies with their ground state, 6 runs (8 atoms): from 19 s (4 k-points, 403 bands, 100 eV screening cutoff) to 6.6 min (4 k-points, 1,612 bands, 260 eV screening cutoff) on 4 vCPUs (Intel Xeon), summing to 12 min.", "Our DFT code, r²SCAN single point with band energies (8 atoms, 75 k-points, bands at 6 k-points): 7 s on 4 vCPUs (Intel Xeon)."]}}